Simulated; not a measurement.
{"formula": "TiSnO4", "space_group": "Cm", "property": "piezoelectric response", "method": {"name": "r²SCAN, from the Berry phases and stresses of strained cells, the Born charges and the vibrations at Γ, at 0 K", "program": "dft", "known_error": "In our tests of r²SCAN on three crystals like wurtzite, d₃₃ was 2 to 20% from the measured one, and a soft crystal's coefficients, or those whose electrons' and atoms' parts largely cancel, can be much further off."}, "notes": ["The coefficients are the independent ones of one domain, in Voigt's notation, with x along a and y in the plane of a and b. e is for a held strain, and d for a free crystal.", "The values leave out spin–orbit coupling.", "The remaining notes are on the crystal's structure and ground state.", "The gap in r²SCAN is typically 20 to 30% too narrow, by our tests."], "values": {"largest_longitudinal_e_C_per_m2": 1.74, "largest_longitudinal_d_pC_per_N": 5.2, "largest_shear_d_pC_per_N": 5.8, "size_of_hydrostatic_d_pC_per_N": 4.3, "largest_longitudinal_g_mV_m_per_N": 29.1, "largest_thickness_coupling_k2_percent": 5.3, "largest_shear_thickness_coupling_k2_percent": 1.9, "largest_clamped_film_e31f_C_per_m2": 0.76, "largest_harvesting_figure_GPa": 3.3, "e_C_per_m2": {"e11": -0.82, "e12": 0.31, "e13": -0.27, "e15": 0.36, "e24": -0.1, "e26": -0.28, "e31": 1.01, "e32": -0.51, "e33": 1.37, "e35": -0.33}, "d_pC_per_N": {"d11": -2.8, "d12": 0.9, "d13": -0.1, "d15": 3.0, "d24": 0.5, "d26": -4.0, "d31": 2.0, "d32": -2.1, "d33": 3.9, "d35": -2.8}, "elastic_constants_GPa": {"C11": 350, "C12": 95.6, "C13": 149, "C22": 443, "C23": 107, "C33": 351, "C44": 82.5, "C55": 129, "C66": 76.0, "C15": 28.5, "C25": 67.9, "C35": 28.3, "C46": 36.1}}, "structure": {"cell": {"a": 9.078, "b": 6.603, "c": 7.346, "beta": 112.33}, "sites": [["Ti", "2a", 0, 0, 0], ["Ti", "2a", 0.02, 0, 0.5073], ["Ti", "2a", 0.3414, 0, 0.8175], ["Sn", "2a", 0.343, 0, 0.317], ["Sn", "2a", 0.6761, 0, 0.1499], ["Sn", "2a", 0.6811, 0, 0.6532], ["O", "2a", 0.1153, 0, 0.7772], ["O", "2a", 0.2446, 0, 0.5303], ["O", "2a", 0.4383, 0, 0.1052], ["O", "2a", 0.5667, 0, 0.8463], ["O", "2a", 0.7909, 0, 0.4534], ["O", "2a", 0.9136, 0, 0.1893], ["O", "4b", 0.0144, 0.297, 0.4802], ["O", "4b", 0.1692, 0.1922, 0.1442], ["O", "4b", 0.351, 0.3019, 0.829]], "relaxed_in": "r²SCAN", "starting_structure": "a calculated one from the Materials Project"}, "ground_state": {"method": "r²SCAN", "program": "dft", "energy_above_hull_meV_per_atom": 34, "magnetic_order": "none"}, "notes_on_the_results": {"notes": ["The longitudinal e is largest in size along (x, y, z) = (−0.61, 0.00, 0.79), at +1.74 C/m². Of that, −0.12 comes from the electrons with the atoms held, and +1.86 from the atoms' shifts.", "A plate's most nearly longitudinal thickness vibration has a coupling k² of up to 5.3%, with the plate's normal along (x, y, z) = (−0.64, 0.00, 0.77). Along it, the static permittivity with the cell held is 18.8, and the stiffness against stretching is 323 GPa. A shear thickness vibration's k² is up to 1.9%, with the normal along (x, y, z) = (−0.21, 0.56, 0.80). Its motion is along (x, y, z) = (0.57, 0.69, −0.44), with an e of 0.94 C/m² in size and a stiffness at zero field of 157 GPa. The static permittivity along that normal is 32.9.", "In a film that its substrate holds in the plane, the transverse coefficient e₃₁,f, which is the charge on its faces for a stretch in the plane, is up to 0.76 C/m² in size, with the film's normal along (x, y, z) = (−0.62, 0.00, 0.79). With that normal, e₃₁,f is −0.76 C/m² for a stretch along (x, y, z) = (0.00, 1.00, 0.00), against +0.17 for one across that. Of the −0.76, +0.03 comes from the electrons with the atoms held, and −0.79 from the atoms' shifts. The harvesting figure e₃₁,f²/ε is up to 3.3 GPa, with the normal along (x, y, z) = (−0.65, 0.00, 0.76), where the film's relative permittivity is 19.8.", "In size, the largest longitudinal d is 5.2 pC/N, along (x, y, z) = (−0.66, 0.00, 0.75). The largest voltage coefficient g of a plate with electrodes on its faces, which is d over the free crystal's permittivity, both along its normal, is 29.1 mV m/N, along (x, y, z) = (−0.69, 0.00, 0.73). The largest shear coefficient of any cut is 5.8 pC/N in size, with the field along (x, y, z) = (−0.25, 0.65, 0.72), and the shear in a plane that contains the field. The hydrostatic coefficient, which is the polarisation that an equal pressure on all sides gives, is 4.3 pC/N in size.", "The remaining notes are on the crystal's structure and ground state.", "Another structure of this formula, one from the Materials Project in space group Cmmm, lies 9 meV per atom below the crystal."]}, "run_times": {"this_property": ["r²SCAN DFPT Γ-point phonons, permittivity and Born charges with their ground state (18 atoms, 75 k-points, further k-points of its own for the field's response): 65 s on 16 vCPUs (AMD EPYC).", "r²SCAN single point with Berry-phase polarisation, 5 runs (18 atoms, 100 k-points): 53 to 56 s each on 4 vCPUs (AMD EPYC), summing to 4.5 min.", "r²SCAN single point with Berry-phase polarisation, 4 runs (18 atoms, 100 k-points): 27 to 38 s each on 16 vCPUs (AMD EPYC), summing to 2.1 min.", "Together these used 69 vCPU-minutes."]}}